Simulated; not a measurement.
{"formula": "C8H18MnN16O6", "space_group": "P-1", "property": "electric field gradients and quadrupole couplings", "method": {"name": "r²SCAN+rVV10", "program": "dft", "known_error": "In our tests on 74 crystals, none a known magnet or with a U, 83 quadrupole couplings lay typically 10% from the measured ones, but small ones can be far off, and in four salts with nearly degenerate d orbitals Fe's Mössbauer splittings were mostly 1.6 to 3 times too large."}, "notes": ["The gradients are for atoms at rest. Vzz is the tensor's principal value of largest size. A coupling is the size of eQVzz/h, for the isotope's tabulated quadrupole moment Q (Stone, IAEA, INDC(NDS)-0833, 2021). A site's number counts its element's sites in the structure's order.", "The gradients are those of the magnetic state, whose order, uneven filling of the orbitals or slight distortion can give a site a gradient or an asymmetry that the structure's symmetry forbids. Where it makes a site's atoms differ, the largest is given. An NQR line leaves out the hyperfine field of that order, which would split it.", "Our tests had no ²H, and no ¹⁴N in a molecule. Where water or a CH₃, NH₃ or NH₄ group turns, a measured coupling is an average, and can be far smaller.", "The remaining notes are on the crystal's structure and ground state.", "Without a U, the gap in r²SCAN+rVV10 of a compound with moments on an open d shell can be several times too narrow.", "r²SCAN+rVV10 can choose the wrong magnetic order, or give one to a crystal that really has none."], "caution": "Some of these results are doubtful; see the notes after them.", "values": {"sites": {"Mn": {"Vzz_1e21_V_per_m2": 1.4, "asymmetry": 0.71, "Vzz_axis": "at 66° to its shortest bond (to O)", "isotope": "55Mn", "quadrupole_coupling_size_MHz": 11.2, "highest_NQR_line_MHz": 3.1}, "C1": {"Vzz_1e21_V_per_m2": -1.67, "asymmetry": 0.64}, "C2": {"Vzz_1e21_V_per_m2": -2.2, "asymmetry": 0.37}, "C3": {"Vzz_1e21_V_per_m2": 2.19, "asymmetry": 0.96}, "C4": {"Vzz_1e21_V_per_m2": 3.07, "asymmetry": 0.51}, "O1": {"Vzz_1e21_V_per_m2": -13.2, "asymmetry": 0.7, "isotope": "17O", "quadrupole_coupling_size_MHz": 8.17, "highest_NQR_line_MHz": 2.27}, "O2": {"Vzz_1e21_V_per_m2": -12.8, "asymmetry": 0.82, "isotope": "17O", "quadrupole_coupling_size_MHz": 7.9, "highest_NQR_line_MHz": 2.15}, "O3": {"Vzz_1e21_V_per_m2": -11.9, "asymmetry": 0.76, "isotope": "17O", "quadrupole_coupling_size_MHz": 7.36, "highest_NQR_line_MHz": 2.02}, "N1": {"Vzz_1e21_V_per_m2": -9.24, "asymmetry": 0.41, "isotope": "14N", "quadrupole_coupling_size_MHz": 4.57, "highest_NQR_line_MHz": 3.89}, "N2": {"Vzz_1e21_V_per_m2": -9.11, "asymmetry": 0.56, "isotope": "14N", "quadrupole_coupling_size_MHz": 4.5, "highest_NQR_line_MHz": 4.01}, "N3": {"Vzz_1e21_V_per_m2": -6.91, "asymmetry": 0.65, "isotope": "14N", "quadrupole_coupling_size_MHz": 3.41, "highest_NQR_line_MHz": 3.11}, "N4": {"Vzz_1e21_V_per_m2": -7.27, "asymmetry": 0.82, "isotope": "14N", "quadrupole_coupling_size_MHz": 3.59, "highest_NQR_line_MHz": 3.43}, "N5": {"Vzz_1e21_V_per_m2": 5.22, "asymmetry": 0.35, "isotope": "14N", "quadrupole_coupling_size_MHz": 2.58, "highest_NQR_line_MHz": 2.16}, "N6": {"Vzz_1e21_V_per_m2": -8.91, "asymmetry": 0.47, "isotope": "14N", "quadrupole_coupling_size_MHz": 4.41, "highest_NQR_line_MHz": 3.82}, "N7": {"Vzz_1e21_V_per_m2": -7.79, "asymmetry": 0.5, "isotope": "14N", "quadrupole_coupling_size_MHz": 3.85, "highest_NQR_line_MHz": 3.37}, "N8": {"Vzz_1e21_V_per_m2": -8.16, "asymmetry": 0.5, "isotope": "14N", "quadrupole_coupling_size_MHz": 4.03, "highest_NQR_line_MHz": 3.53}, "H1": {"Vzz_1e21_V_per_m2": 3.31, "asymmetry": 0.14, "isotope": "2H", "quadrupole_coupling_size_MHz": 0.229, "highest_NQR_line_MHz": 0.18}, "H2": {"Vzz_1e21_V_per_m2": 3.27, "asymmetry": 0.13, "isotope": "2H", "quadrupole_coupling_size_MHz": 0.226, "highest_NQR_line_MHz": 0.177}, "H3": {"Vzz_1e21_V_per_m2": 1.51, "asymmetry": 0.28, "isotope": "2H", "quadrupole_coupling_size_MHz": 0.104, "highest_NQR_line_MHz": 0.085}, "H4": {"Vzz_1e21_V_per_m2": 2.74, "asymmetry": 0.08, "isotope": "2H", "quadrupole_coupling_size_MHz": 0.19, "highest_NQR_line_MHz": 0.146}, "H5": {"Vzz_1e21_V_per_m2": 3.56, "asymmetry": 0.11, "isotope": "2H", "quadrupole_coupling_size_MHz": 0.246, "highest_NQR_line_MHz": 0.191}, "H6": {"Vzz_1e21_V_per_m2": 3.4, "asymmetry": 0.11, "isotope": "2H", "quadrupole_coupling_size_MHz": 0.235, "highest_NQR_line_MHz": 0.183}, "H7": {"Vzz_1e21_V_per_m2": 2.63, "asymmetry": 0.09, "isotope": "2H", "quadrupole_coupling_size_MHz": 0.182, "highest_NQR_line_MHz": 0.14}, "H8": {"Vzz_1e21_V_per_m2": 2.99, "asymmetry": 0.13, "isotope": "2H", "quadrupole_coupling_size_MHz": 0.206, "highest_NQR_line_MHz": 0.162}, "H9": {"Vzz_1e21_V_per_m2": 3.01, "asymmetry": 0.12, "isotope": "2H", "quadrupole_coupling_size_MHz": 0.208, "highest_NQR_line_MHz": 0.162}}}, "structure": {"cell": {"a": 6.159, "b": 6.675, "c": 12.06, "alpha": 84.2, "beta": 89.96, "gamma": 66.97}, "sites": [["Mn", "1a", 0, 0, 0], ["C", "2i", 0.281, 0.189, 0.6988], ["C", "2i", 0.3907, 0.7367, 0.5571], ["C", "2i", 0.432, 0.2476, 0.5165], ["C", "2i", 0.4625, 0.2058, 0.628], ["O", "2i", 0.0245, 0.7168, 0.9176], ["O", "2i", 0.3525, 0.3903, 0.1187], ["O", "2i", 0.373, 0.8023, 0.045], ["N", "2i", 0.0428, 0.8209, 0.244], ["N", "2i", 0.0642, 0.728, 0.6221], ["N", "2i", 0.0637, 0.2115, 0.6649], ["N", "2i", 0.1032, 0.1384, 0.8425], ["N", "2i", 0.1722, 0.7541, 0.5293], ["N", "2i", 0.2127, 0.6957, 0.7045], ["N", "2i", 0.3082, 0.1434, 0.8098], ["N", "2i", 0.4168, 0.6997, 0.6682], ["H", "2i", 0.0988, 0.7018, 0.8451], ["H", "2i", 0.107, 0.3303, 0.0899], ["H", "2i", 0.0826, 0.7697, 0.4504], ["H", "2i", 0.2673, 0.2718, 0.4738], ["H", "2i", 0.334, 0.5422, 0.0997], ["H", "2i", 0.4083, 0.3531, 0.1972], ["H", "2i", 0.3725, 0.8196, 0.3288], ["H", "2i", 0.4754, 0.8358, 0.0972], ["H", "2i", 0.4707, 0.744, 0.9813]], "relaxed_in": "r²SCAN+rVV10", "starting_structure": "a measured one from the Crystallography Open Database"}, "ground_state": {"method": "r²SCAN+rVV10", "program": "dft", "energy_above_hull_meV_per_atom": 234, "magnetic_order": "ferromagnetic", "kind_of_order_is_decided_in_this_method": false}, "notes_on_the_results": {"notes": ["By Löwdin's projections, Mn's d orbitals hold 5.21 electrons, and dxy + dx²−y² − (dxz + dyz)/2 − dz² is 0.00, with z along the axis of Vzz. These counts move charge from anions to cations, so they compare only between sites with like neighbours, and to about 0.03 electron. A positive imbalance makes Vzz more positive, but uneven p orbitals, which aren't counted, often outweigh it.", "Where the asymmetry is near 1, Vzz's sign and axis say little.", "The remaining notes are on the crystal's structure and ground state.", "Its volume ends 6% smaller than in the measured structure from which it began. The calculation leaves out thermal and zero-point expansion.", "The magnetic order is undecided, since the lowest states are too close to rank with confidence."]}, "run_times": {"this_property": ["r²SCAN+rVV10 single point with electric field gradients (49 atoms, 108 k-points, spin-polarised): 79 s on 16 vCPUs (AMD EPYC).", "r²SCAN+rVV10 single point (49 atoms, 108 k-points, spin-polarised): 90 s on 16 vCPUs (AMD EPYC).", "Together these used 45 vCPU-minutes."]}}